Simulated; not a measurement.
{"title": "Selective deposition: HfCl₄ [hafnium tetrachloride] on a layer of the inhibitor SiMe₂(nOct)(NMe₂) [(dimethylamino)dimethyl(octyl)silane] on bare W(110)", "layer": {"each_molecule_binds_by": "SiMe₂(nOct)(NMe₂) → SiC₁₁H₂₆N* + CH₃*", "molecules_in_the_full_cell": 2, "molecules_per_nm2": 1.3, "note": "The layer is taken as given here, whether or not it would form and last at a process's temperature."}, "notation": "A star marks what is bound to the surface, and an inhibitor's group is written as its formula in square brackets.", "series": [{"series": "Selective deposition: HfCl₄ [hafnium tetrachloride] on a layer of SiMe₂(nOct)(NMe₂) [(dimethylamino)dimethyl(octyl)silane] on each surface", "what_changes": "the surface"}, {"series": "Selective deposition: each precursor on a layer of SiMe₂(nOct)(NMe₂) [(dimethylamino)dimethyl(octyl)silane] on bare W(110)", "what_changes": "the precursor"}, {"series": "Selective deposition: HfCl₄ [hafnium tetrachloride] on a layer of each inhibitor on bare W(110)", "what_changes": "the inhibitor"}], "method": {"slab": "The slab was cut from the bulk crystal, with 4 atomic layers. The lowest 2 are held at the bulk's places. Its pattern was then repeated in a wider cell. Learned potentials proposed the layer's packing. For this record DFT relaxed all but the 42 held atoms of the slab's 170 (W₈₄Si₂C₂₄H₅₈N₂), in a periodic cell of 12.94 by 12.94 Å at 118° (1.48 nm²) that is 30 Å high. Those atoms and that height are the full layer's.", "dft": "Plane-wave PAW DFT, with a cutoff of 510 eV (around which the plane waves fade out), a 2×2 mesh of k-points shifted from Γ by 0.5 and 0.5 of a step, Gaussian smearing of 0.2 eV and a dipole correction. Each gas is one molecule in a box, at the same cutoff. Structures were converged on r²SCAN+rVV10's own forces, to 0.05 eV/Å, or at worst 0.1, unless a doubt says otherwise, by our optimiser, in which a learned potential only chooses the next point. Each energy is then a single point with a search for lower electronic states, magnetic ones included. The values in optB88-vdW and rev-vdW-DF2 are such single points on r²SCAN+rVV10's structures, and not those methods' own minima or saddles.", "search": "The structures were proposed by the potential PET-MAD (PET-MAD-S 1.6, learned from r²SCAN without spin), with D3(BJ) added. For binding, the whole precursor was dropped on the layer from up to 32 starts, and the lowest were briefly annealed with the layer. A reaction's own start counts as bound too, unless the potential's way in to it has a hump that would hinder it. A lower start behind such a hump is noted, or listed as a reaction if it binds by over 1.8 eV. Each search's energies count from the lowest, in DFT, of a few forms of the layer alone, among them any lower one that it had itself made. These reactions were searched, unless a note says otherwise: the sort that is fastest on the clean face and up to two others, at the roomiest places that the layer leaves, and the likeliest of a few sorts of attack on the inhibitor. For each, the precursor was lowered into the layer from up to 32 starts, held with its bonds half made, and annealed. The lowest structures were climbed to saddles, or scanned along those bonds. Where the top was low, the precursor was also drawn back out by stages, to look for a higher point on its way in. DFT then converged the best path's top and its products, but didn't follow the path between them. A saddle has a negative curvature in DFT along the reacting bonds, and may have soft unstable motions besides. Where none was reached, the top is a structure that springs held, without the springs' energy, which can lie above or below the true saddle. Where the way in has a top too, the values are for the one whose free energy at 500 K is estimated to be higher, and each rate takes whichever is higher by its own method and temperature. A second learned potential also annealed some of the best structures, and its structure is used where DFT found that clearly lower. A lower pose or path, or another reaction altogether, may exist.", "states": "All of these are r²SCAN+rVV10's, unless a key names another method. An atom's number is its place in the cell, and a bonded neighbour is any atom within about 1.3 times the sum of the covalent radii, which at a saddle can be a mere contact. Energies count from the surface before the step, with any arriving gas far away. The dipole is the whole cell's, and is positive where its positive end is on top. The room above a site is the mean distance to the inhibitors' nearest heavy atom from points 1.5, 3 and 4.5 Å above it, each counted up to 6 Å. Positions are those of the precursor and the atoms that hold it, with the vacuum along +z.", "rates": "Rates are by transition-state theory, from each named method's energies on r²SCAN+rVV10's structures, with a value for each temperature. The spread is the range of the methods' logarithms. rev-vdW-DF2 and optB88-vdW are close kin, so their agreement shows little. Gases are ideal, with their translation, rigid rotation, symmetry number and spin. Vibrations from the clean face are r²SCAN+rVV10's harmonic ones for the same sort of state without the inhibitor, so they leave out any entropy that crowding takes. Estimated vibrations come from a rule of ours, which turns a gas's rigid motions into soft vibrations and is fitted to calculated ones, so their prefactors are only typical ones. On 919 calculated states, most of them outside that fit, it misses the free energy's thermal part by 12% on average (about 13-fold in a rate at 280 °C), and by far more with bulky ligands, so it's shifted to match a like calculated state where there is one. Every site is taken to cover 0.2 nm², to match the calculated one, to ignore its neighbours and to trap each molecule that strikes it while it's empty. Desorption follows from that by detailed balance. “At once” marks a constant over kT/h, about 10¹³ s⁻¹, where this theory fails and no spread is given. A reaction's rate is how fast an unreacted site is converted for good, if that were its only reaction. A product can fall back until its by-product leaves, or until a further step uses it up, which is assumed to take a second. Only the time that a site spends unreacted is counted, so a rate can exceed that step's. A reaction with no barrier, whose product lies below the bound molecule, is taken straight from the gas, with no wait as that molecule, so its rate is an upper limit. The rate includes the wait for a molecule, so it can't exceed the collisions, and methods that all reach that limit may still differ on the barrier. Tunnelling, other conformers and a weakly bound molecule's free gliding are left out, so the spread isn't the whole error. These are single steps on an ideal face, and not rates of growth. An unbonded top on the way in has a loose molecule's estimate, plus 0.14 eV at 500 K, which is the mean excess of six such tops' own vibrations on oxides."}, "known_errors": ["This method's transition states missed our check against measurements: r²SCAN+rVV10 put 18 of 19, mostly of small molecules on silicon and metals, lower against the gas than experiments do, and was off by 0.38 eV on average (76% of their mean size, or 3.7 decades in a rate at 250 °C), and rev-vdW-DF2 by 0.30 eV (59%). A second check judged r²SCAN+rVV10's mean errors by pass marks that we fixed beforehand. Its measurements are mostly of small molecules, and its desorptions mostly of weakly bound ones, near 200 K. The 55 free-energy barriers to desorption from metals were 22% off, mostly too high, which passes, but is no better than guessing one value for all (rev-vdW-DF2 was 30% off, mostly too low, and misses). Without Au and Ag r²SCAN+rVV10's error is 32%, which would miss. The 31 on bare oxides and graphite were 18% off, which passes (rev-vdW-DF2 was 29% off, and misses). The 20 prefactors of desorption were 1.5 decades off, mostly too high, which only just passes, but is no better than guessing one value for all. The 16 free-energy barriers to a first reaction on metals were 26% off, mostly too low, which misses (rev-vdW-DF2 was 26% off, mostly too low, and misses). The 14 free-energy barriers to a layer's decomposition on metals were 51% off, mostly too high, which misses, and is no better than guessing one value for all (rev-vdW-DF2 was 50% off, and misses). The worst was four times too high, in a perfect layer that left its fragments no free site, and 3 more layers gave no value. The 10 chances that a precursor reacts at a collision were 4.2 decades off, too high in 8, which misses, and is no better than guessing one value for all (rev-vdW-DF2 was 4.0 decades off, too high in 8, and misses). About half of those references are our estimates from the dose that saturates a face, whereas the calculation is for its best site. The 12 chances that H₂ or CH₄ reacts at a collision with a metal were 1.6 decades off, too high in 12, which passes (rev-vdW-DF2 was 1.0 decades off, too high in 10, and passes). The 43 full layers' densities were 27% off, which misses. On metals the outcome was right for 42 of 43 molecules that react on heating, and 18 of 27 that leave whole, which misses. Another 5 of its slowest cases hadn't ended. No rate was checked for a precursor of Mo, Ru or Hf, on a native oxide, or for any precursor on a layer.", "The layer is one packing in a small periodic cell, on an ideal slab, and a missing molecule repeats in every cell. A real layer has a range of gaps, and boundaries and dirt, and can spread aside to make room. A co-reactant can also change it, as by hydrolysing a silane's remaining ligands. So these numbers don't say whether a real film grows. No barrier in a layer has been checked against a measurement.", "Forty cases on layers were searched again, from another seed and with twice the effort. In r²SCAN+rVV10, 76 bound states moved by 0.06 eV on average (5% of the binding), and three were lower by 0.2 to 0.9 eV. 126 reactions' tops moved by 0.15 eV (13% of their mean distance from the gas's level): 12 were lower by 0.2 to 1.3 eV, and 14 higher by 0.2 to 1.0. So the fastest rate at 250 °C moved over a hundredfold on 17 of 75 faces. Both searches share their potentials and their rules for sites, and can miss the same path.", "Outside the rates, energies are electronic ones, extrapolated to no smearing, with no zero-point, thermal or entropy terms and no spin–orbit coupling. They hold for this slab and coverage, and the slab's size wasn't varied for this case.", "These are calculated steps on ideal slabs, and no forecast of whether or where a film grows, even where the methods agree. A rule that we built on such steps called 22 of 50 published cases of selective deposition rightly (44%), where always saying “no selectivity” gets 25."], "on_the_full_layer": {"the_layer_alone": {"room_above_the_roomiest_site_Å": 2.5, "work_function_eV": 3.19, "dipole_e_Å": 1.52}, "binding": {"doubts": ["Some of these results are doubtful; see the notes after them."], "value": {"quantity": "adsorption energy of the whole precursor, which is negative where it binds", "eV": {"r²SCAN+rVV10": -0.54, "optB88-vdW": -0.76, "rev-vdW-DF2": -0.48}, "agreement": "The slab's 3 methods with dispersion agree on the sign, and span 0.28 eV, or 52% of r²SCAN+rVV10's value."}, "held_by": "no bond or hydrogen bond, going by distances", "shortest_distances_Å": {"its Hf to an inhibitor's H": 2.55}, "height_of_its_Hf_above_the_undisturbed_layer's_highest_heavy_atom_Å": -0.5, "bader_charge_of_the_bound_molecule_e": -0.03, "notes_on_the_results": {"doubts": ["The whole precursor also has a lower state between the inhibitors. In r²SCAN+rVV10 it lies at -1.51 eV from the gas, and a held structure on that way in at +0.11. The rates don't wait in it, and so may be too high where it's cool."]}}, "reactions": [{"sort": "scission of its Hf–Cl bond", "equation": "HfCl₄ → HfCl₃* + Cl*"}, {"sort": "an attack at the N that anchors the inhibitor, with a ligand going to the face's W", "equation": "[C₁₁H₂₆NSi]* + HfCl₄ → Cl* + [C₁₁H₂₆NSi]HfCl₃*", "outcome": "Its products didn't keep their bonds as DFT relaxed them."}], "rates": {"celsius": [150, 250, 350], "gas_pressure_Pa": 10, "log10_collisions_with_a_site_per_second": [4.2, 4.1, 4.1], "the_whole_molecule": {"vibrations": "estimated", "entropy_of_adsorption_J_per_mol_K_at_250_C_and_1_bar": -164, "desorption": {"log10_prefactor_per_second_at_250_C": 16.5, "arrhenius_activation_energy_eV_at_250_C": {"r²SCAN+rVV10": 0.42, "rev-vdW-DF2": 0.36, "optB88-vdW": 0.64}, "log10_rate_constant_per_second": {"r²SCAN+rVV10": [11.4, 12.4, 13.0], "rev-vdW-DF2": [12.1, 13.0, "at once"], "optB88-vdW": [8.8, 10.3, 11.3], "spread": [3.3, 2.7, null]}}, "log10_share_of_sites_taken_if_it_did_not_react": {"r²SCAN+rVV10": [-7.3, -8.3, -9.0], "rev-vdW-DF2": [-7.9, -8.9, -9.4], "optB88-vdW": [-4.6, -6.2, -7.2], "spread": [3.3, 2.7, 2.2]}}, "reactions": [{"equation": "HfCl₄ → HfCl₃* + Cl*"}]}}, "on_the_layer_with_one_molecule_missing": {"the_layer_alone": {"room_above_the_roomiest_site_Å": 4.2, "work_function_eV": 3.59, "dipole_e_Å": 1.19}, "binding": {"value": {"quantity": "adsorption energy of the whole precursor, which is negative where it binds", "eV": {"r²SCAN+rVV10": -2.61, "optB88-vdW": -2.26, "rev-vdW-DF2": -2.23}, "agreement": "The slab's 3 methods with dispersion agree on the sign, and span 0.38 eV, or 15% of r²SCAN+rVV10's value."}, "held_by": "bonding of its Hf to the face's W and bonding of its Cl to the face's W", "shortest_distances_Å": {"its Cl to the face's W": 2.55, "its Hf to the face's W": 2.8}, "height_of_its_Hf_above_the_undisturbed_layer's_highest_heavy_atom_Å": -1.3, "bader_charge_of_the_bound_molecule_e": -0.79}, "reactions": [{"sort": "scission of its Hf–Cl bond", "equation": "HfCl₄ → HfCl₃* + Cl*", "outcome": "DFT converged a saddle, which in the learned potential leads from the whole precursor to the products. On the way in between the inhibitors, the potential found no hump that lay above both its own top of the reaction and a level 1.1 eV under the gas.", "values": [{"quantity": "energy of the saddle, from the layer and the gas apart", "eV": {"r²SCAN+rVV10": -2.54, "optB88-vdW": -2.28, "rev-vdW-DF2": -2.26}, "agreement": "The slab's 3 methods with dispersion agree on the sign, and span 0.28 eV, or 11% of r²SCAN+rVV10's value."}, {"quantity": "barrier, from the bound precursor to the saddle", "eV": {"r²SCAN+rVV10": 0.06, "optB88-vdW": -0.02, "rev-vdW-DF2": -0.02}, "agreement": "The slab's 3 methods with dispersion lie on both sides of zero, and span 0.08 eV, about a value near zero."}, {"quantity": "that top less the same reaction's on the clean face, each from its own reactants apart, in its own cell and at its own best site, which needn't be the same one", "eV": {"r²SCAN+rVV10": 0.48, "optB88-vdW": 0.16, "rev-vdW-DF2": 0.36}, "agreement": "The slab's 3 methods with dispersion agree on the sign, and span 0.32 eV, or 67% of r²SCAN+rVV10's value."}, {"quantity": "reaction energy with all the products on the surface, from the layer and the gas apart", "eV": {"r²SCAN+rVV10": -2.87, "optB88-vdW": -2.51, "rev-vdW-DF2": -2.52}, "agreement": "The slab's 3 methods with dispersion agree on the sign, and span 0.36 eV, or 13% of r²SCAN+rVV10's value."}], "states": [{"state": "the reaction's top", "energy_eV": -2.54, "lengths_Å": {"Hf128–Cl130": 4.0, "Cl130–W64": 2.53}, "height_of_its_Hf_above_the_undisturbed_layer's_highest_heavy_atom_Å": -1.4, "bonded_neighbours_Å": {"W64": "Cl130 2.53, 10 W at 2.67 to 3.25", "Hf128": "Cl129 2.37, Cl131 2.40, Cl132 2.42, W68 2.76, W72 3.03, W73 3.14, W67 3.29", "Cl130": "W69 2.47, W64 2.53"}, "bader_charges_e": {"W64": 0.16, "Hf128": 1.85, "Cl130": -0.64}, "work_function_eV": 3.93, "dipole_e_Å": 0.92}, {"state": "the products on the surface", "energy_eV": -2.87, "lengths_Å": {"Hf128–Cl130": 5.09, "Cl130–W64": 3.61}, "height_of_its_Hf_above_the_undisturbed_layer's_highest_heavy_atom_Å": -1.4, "bonded_neighbours_Å": {"W64": "10 W at 2.63 to 3.20", "Hf128": "Cl129 2.37, Cl131 2.40, Cl132 2.43, W68 2.73, W72 3.09, W73 3.14, W67 3.37", "Cl130": "W70 2.47, W69 2.56, W65 2.63"}, "bader_charges_e": {"W64": 0.01, "Hf128": 1.84, "Cl130": -0.65}, "work_function_eV": 3.94, "dipole_e_Å": 0.91}]}, {"sort": "the reaction of a pose as DFT relaxed it", "equation": "HfCl₄ → its products* (Hf–Cl parted)", "outcome": "A pose that the learned potential had reached from the gas, with springs keeping the precursor whole, reacted as DFT relaxed it. No barrier before that pose was searched for.", "values": [{"quantity": "reaction energy with all the products on the surface, from the layer and the gas apart", "eV": {"r²SCAN+rVV10": -2.78, "optB88-vdW": -2.4, "rev-vdW-DF2": -2.43}, "agreement": "The slab's 3 methods with dispersion agree on the sign, and span 0.38 eV, or 14% of r²SCAN+rVV10's value."}], "states": [{"state": "the products on the surface", "energy_eV": -2.78, "height_of_its_Hf_above_the_undisturbed_layer's_highest_heavy_atom_Å": -1.4, "bonded_neighbours_Å": {"Hf128": "Cl130 2.38, Cl131 2.41, Cl132 2.41, Cl129 3.04, W68 2.79, W72 2.97, W73 3.18, W67 3.24"}, "bader_charges_e": {"Hf128": 1.89}, "work_function_eV": 3.97, "dipole_e_Å": 0.89}], "positions_Å": {"the products on the surface": "W64 -3.64 15.26 12.61; W68 -0.99 13.68 12.64; W69 -1.12 16.47 12.64; W72 1.77 11.99 12.72; W73 1.55 14.74 12.73; Hf128 0.23 13.01 15.05; Cl129 -1.88 15.15 14.61; Cl130 -1.12 12.61 16.98; Cl131 2.16 11.59 15.31; Cl132 1.46 15.07 15.28"}}], "not_searched": ["No further reaction was searched, since in the learned potential the precursor reacts freely with the face itself."], "rates": {"celsius": [150, 250, 350], "gas_pressure_Pa": 10, "log10_collisions_with_a_site_per_second": [4.2, 4.1, 4.1], "the_whole_molecule": {"vibrations": "estimated", "entropy_of_adsorption_J_per_mol_K_at_250_C_and_1_bar": -200, "desorption": {"log10_prefactor_per_second_at_250_C": 18.3, "arrhenius_activation_energy_eV_at_250_C": {"r²SCAN+rVV10": 2.55, "rev-vdW-DF2": 2.17, "optB88-vdW": 2.2}, "log10_rate_constant_per_second": {"r²SCAN+rVV10": [-12.0, -6.2, -2.3], "rev-vdW-DF2": [-7.6, -2.6, 0.7], "optB88-vdW": [-7.9, -2.8, 0.5], "spread": [4.4, 3.6, 3.0]}}, "log10_share_of_sites_taken_if_it_did_not_react": {"r²SCAN+rVV10": [0.0, 0.0, 0.0], "rev-vdW-DF2": [0.0, 0.0, 0.0], "optB88-vdW": [0.0, 0.0, 0.0], "spread": [0.0, 0.0, 0.0]}}, "reactions": [{"equation": "HfCl₄ → HfCl₃* + Cl*", "note": "By r²SCAN+rVV10 at 150 °C its product mostly falls back, so its rate rests on the assumed further step, and would be higher if that is quicker, as when its parts move apart on the metal or one of them desorbs.", "vibrations": "from the clean face and estimated", "over_its_transition_state_from_the_bound_molecule": {"log10_prefactor_per_second_at_250_C": 13.1, "log10_rate_constant_per_second": {"r²SCAN+rVV10": [11.8, 12.1, 12.2], "rev-vdW-DF2": [12.8, 12.9, 12.9], "optB88-vdW": [12.9, 12.9, 12.9], "spread": [1.1, 0.8, 0.7]}}, "log10_rate_per_site_per_second_if_it_were_the_only_reaction": {"r²SCAN+rVV10": [3.0, 2.6, 2.2], "rev-vdW-DF2": [3.3, 2.8, 2.4], "optB88-vdW": [3.0, 2.5, 2.2], "spread": [0.3, 0.3, 0.2]}}, {"equation": "HfCl₄ → its products* (Hf–Cl parted)", "note": "No barrier was found on the path to its product, so its rate is an upper limit.", "vibrations": "estimated", "log10_chance_that_a_colliding_molecule_reacts_before_it_leaves": {"r²SCAN+rVV10": [0.0, 0.0, 0.0], "rev-vdW-DF2": [0.0, 0.0, 0.0], "optB88-vdW": [0.0, 0.0, -0.1], "spread": [0.0, 0.0, 0.1]}, "log10_rate_per_site_per_second_if_it_were_the_only_reaction": {"r²SCAN+rVV10": [4.2, 4.1, 4.1], "rev-vdW-DF2": [4.2, 4.1, 4.0], "optB88-vdW": [4.2, 4.1, 4.0], "spread": [0.0, 0.0, 0.1]}}]}}, "run_times": ["annealing of the layer with the learned potential PET-MAD and D3(BJ), 2 runs (127 to 170 atoms): 234 to 815 s each on 16 vCPUs (AMD EPYC).", "search for the precursor's poses on the layer with the learned potential PET-MAD and D3(BJ), 2 runs (132 to 175 atoms): 683 to 973 s each on 16 vCPUs (AMD EPYC).", "search for the precursor's reaction in the layer with the learned potential PET-MAD and D3(BJ), 3 runs (132 to 175 atoms): 1,816 to 5,467 s each on 16 vCPUs (AMD EPYC).", "r²SCAN+rVV10 relaxation of a molecule in the DFT code, with the learned potential PET-MAD choosing the steps (5 atoms): 25 s on 8 vCPUs (AMD EPYC).", "r²SCAN+rVV10 single point of a molecule in the DFT code, with a search for lower electronic states (5 atoms): 30 s on 8 vCPUs (AMD EPYC).", "r²SCAN+rVV10 relaxation, with the learned potential PET-MAD choosing the steps, 18 runs (127 to 175 atoms): 69 to 1,948 s each on 16 vCPUs (AMD EPYC, Intel Xeon).", "anneals by molecular dynamics, and relaxations with a learned potential, and not DFT, 6 runs (132 to 175 atoms): 76 to 177 s each on one shared H100.", "r²SCAN+rVV10 single point, with a search for lower electronic states, 12 runs (127 to 175 atoms): 818 to 2,225 s each on 16 vCPUs (AMD EPYC, Intel Xeon).", "r²SCAN+rVV10 held relaxation, with the learned potential PET-MAD choosing the steps, 2 runs (175 atoms): 371 to 1,011 s each on 16 vCPUs (Intel Xeon).", "r²SCAN+rVV10 search for a saddle in the DFT code, with the learned potential PET-MAD choosing the steps, 4 runs (132 to 175 atoms): 345 to 1,606 s each on 16 vCPUs (AMD EPYC, Intel Xeon).", "rev-vdW-DF2 single point, with a search for lower electronic states, 12 runs (127 to 175 atoms): 352 to 1,661 s each on 16 vCPUs (AMD EPYC, Intel Xeon).", "optB88-vdW single point, with a search for lower electronic states, 12 runs (127 to 175 atoms): 562 to 2,418 s each on 16 vCPUs (AMD EPYC, Intel Xeon).", "rev-vdW-DF2 single point of a molecule in the DFT code, with a search for lower electronic states (5 atoms): 24 s on 8 vCPUs (AMD EPYC).", "optB88-vdW single point of a molecule in the DFT code, with a search for lower electronic states (5 atoms): 24 s on 8 vCPUs (AMD EPYC)."]}